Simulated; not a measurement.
{"formula": "La2O2(SeO4)", "space_group": "C2/c", "property": "dielectric response", "method": {"name": "r²SCAN perturbation theory, at 0 K", "program": "dft", "known_error": "In our tests against measurements, in r²SCAN, electronic permittivities of main-group and closed-shell compounds were typically 4% too high (65 crystals), and static ones under 20 were 4% off (85, mostly measured at room temperature)."}, "notes": ["The indices and the reflectance, at normal incidence, hold well below the gap and above the vibrations, and the polarisability is by Clausius and Mossotti's relation. A single permittivity is a mean over directions, and the single index and the reflectance follow from the mean electronic permittivity. The principal indices are listed lowest first, and the birefringence is their spread.", "Tensors have x along a and y in the plane of a and b, and a Born tensor is that of the atom at its site's listed position, with a row for each direction of the field. An element's sites are numbered in the structure's order.", "The listed frequencies are harmonic, at Γ and transverse, with each degenerate set given once. Stability away from Γ wasn't calculated.", "The remaining notes are on the crystal's structure and ground state.", "The gap in r²SCAN is typically 20 to 30% too narrow, by our tests."], "values": {"static_permittivity": 14.7, "electronic_permittivity": 3.84, "ionic_permittivity": 10.9, "refractive_index": 1.96, "principal_refractive_indices": [1.925, 1.971, 1.983], "birefringence": 0.058, "reflectance_below_the_gap": 0.105, "electronic_polarisability_Å3_per_formula_unit": 15.0, "static_permittivity_tensor": [[11.5, 0, -1.4], [0, 17.4, 0], [-1.4, 0, 15.4]], "electronic_permittivity_tensor": [[3.72, 0, -0.05], [0, 3.93, 0], [-0.05, 0, 3.87]], "born_charges_e": [{"site": "La", "mean": 4.16, "tensor": [[3.82, -0.06, -0.15], [-0.04, 4.33, -0.32], [-0.15, -0.04, 4.32]]}, {"site": "Se", "mean": 3.67, "tensor": [[3.61, 0, -0.03], [0, 3.66, 0], [-0.02, 0, 3.73]]}, {"site": "O1", "mean": -1.71, "tensor": [[-1.7, -0.18, 0.05], [-0.18, -1.56, 0.57], [0.04, 0.62, -1.86]]}, {"site": "O2", "mean": -1.61, "tensor": [[-1.86, 0.54, -0.16], [0.46, -1.55, 0.17], [-0.15, 0.17, -1.44]]}, {"site": "O3", "mean": -2.67, "tensor": [[-2.07, -0.2, 0.27], [-0.14, -3.05, -0.15], [0.27, -0.03, -2.89]]}], "infrared_active_frequencies_cm-1": [85, 106, 107, 109, 137, 163, 176, 184, 189, 254, 281, 318, 332, 349, 368, 384, 397, 408, 473, 477, 825, 834, 849, 881], "permittivity_that_each_adds": [0.71, 1.05, 0.12, 1.26, 1.32, 0.23, 0.08, 0.12, 0.0, 1.9, 2.12, 0.27, 0.46, 0.0, 0.14, 0.03, 0.69, 0.1, 0.0, 0.0, 0.11, 0.0, 0.1, 0.08], "other_optical_frequencies_cm-1": [86, 105, 118, 127, 128, 132, 141, 160, 183, 185, 192, 229, 279, 307, 343, 363, 376, 376, 387, 398, 423, 444, 483, 839, 857, 875, 883], "highest_polar_longitudinal_frequency_cm-1": 915}, "structure": {"cell": {"a": 14.557, "b": 4.386, "c": 8.491, "beta": 107.18}, "sites": [["La", "8f", 0.1708, 0.0065, 0.0853], ["Se", "4e", 0, 0.4542, 0.25], ["O", "8f", 0.001, 0.2301, 0.4067], ["O", "8f", 0.0985, 0.3397, 0.7982], ["O", "8f", 0.2463, 0.4811, 0.6232]], "relaxed_in": "r²SCAN", "starting_structure": "a calculated one from the Open Quantum Materials Database"}, "ground_state": {"method": "r²SCAN", "program": "dft", "energy_above_hull_meV_per_atom": 0, "magnetic_order": "none"}, "notes_on_the_results": {"notes": ["Of the 10.9 that the ions add to the mean permittivity, 2.12 comes from the vibration at 281 cm⁻¹ (kinetic energy 92% O), 1.90 from that at 254 cm⁻¹ (92% O) and 1.32 from that at 137 cm⁻¹ (37% O, 31% La and 31% Se). The lowest vibration that adds 0.1 or more is at 85 cm⁻¹ (71% La, 18% O and 11% Se), and adds 0.71. The polar vibrations' mean frequency, weighted by what each adds and taken over inverse squares, is 153 cm⁻¹.", "The lowest optical vibration's kinetic energy is 71% La, 18% O and 11% Se, and the highest one's 78% O and 21% Se.", "The structure's symmetry forbids piezoelectricity."]}, "run_times": {"this_property": ["r²SCAN DFPT Γ-point phonons, permittivity and Born charges with their ground state (18 atoms, 36 k-points, further k-points of its own for the field's response): 31 s on 16 vCPUs (AMD EPYC)."]}}